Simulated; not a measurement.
{"formula": "FeCo", "space_group": "P2_1/m", "property": "magnetocrystalline anisotropy and orbital moments", "method": {"name": "r²SCAN with spin–orbit coupling, in the projected form, by second variation, summed by tetrahedra, without the spins' canting", "program": "dft", "known_error": "On 20 ferromagnetic metals in our tests, given their measured structures and orders, it had the measured easy direction for 16 and the anisotropy constant within a factor of two for 10, but another order can reverse its sign. r²SCAN has no unique form for spins that can tilt. On 60 random magnets with small cells, in the DFT code but with smearing, older PAW data and coarser k-meshes, the spin–orbit part in its multicollinear form, which we trust less, differed from the projected form's by a median of 21%, and had the other sign for 6."}, "notes": ["The anisotropy field is 2K/M, the magnetic hardness is √(K/μ₀M²), and the bound on the energy product is for a coercivity as large as that field.", "The anisotropy is for 0 K, and includes the dipolar energy. We haven't tested the orbital moments against measurements.", "An element's sites are numbered as they come in the structure.", "The remaining notes are on the crystal's structure and ground state.", "r²SCAN puts the magnetic metals Cr, Fe and Co too low in energy beside many of their compounds, so one that has been made can seem unstable, most of all where that element is among its competing phases.", "r²SCAN can give a metal moments that are too large, or that the real one lacks, and can choose the wrong order."], "values": {"anisotropy_constant_MJ_per_m3": 0.12, "anisotropy_energy_meV_per_magnetic_atom": 0.0082, "easy_axis": "[0.43 0 1]", "hard_axis": "[4 0 −1]", "direction_is_clear_of_the_k_point_error": true, "anisotropy_field_T": 0.12, "magnetic_hardness_parameter": 0.16, "bound_on_the_energy_product_kJ_per_m3": 220, "spin_magnetisation_T": 2.41, "orbital_moments_μB": {"spins along [0.43 0 1]": {"Fe1": 0.055, "Fe2": 0.054, "Co1": 0.069, "Co2": 0.074}, "spins along b": {"Fe1": 0.054, "Fe2": 0.053, "Co1": 0.069, "Co2": 0.074}}}, "measured": ["Measured on Fe0.5Co0.5 (alloy): magnetic anisotropy constant -0.0068 MJ/m³ (293 K, K1).", "Measured on Fe0.5Co0.5 (alloy): magnetic anisotropy constant -0.0068 MJ/m³ (293 K, K1; composition in %).", "Measured on FeCo (phase not stated): saturation magnetisation 2.4 T (Permendur, nominal 50% Co 50% Fe).", "Measured on FeCo (bcc, Im-3m): saturation magnetisation 2.45 T (300 K).", "Measured on FeCo (phase not stated): saturation magnetisation 2.45 T (293 K, Permendur, nominal 50% Co 50% Fe)."], "structure": {"cell": {"a": 4.708, "b": 4.004, "c": 4.905, "beta": 100.05}, "sites": [["Fe", "2e", 0.125, 0.25, 0.1851], ["Fe", "2e", 0.6327, 0.25, 0.4377], ["Co", "2e", 0.1268, 0.25, 0.6869], ["Co", "2e", 0.6278, 0.25, 0.9374]], "relaxed_in": "r²SCAN", "starting_structure": "a calculated one from the Alexandria database"}, "ground_state": {"method": "r²SCAN", "program": "dft", "energy_above_hull_meV_per_atom": 55, "magnetic_order": "ferromagnetic"}, "notes_on_the_results": {"notes": ["Spin–orbit coupling is added to the collinear state by second variation. In r²SCAN the spin moments within atomic spheres are Fe1 3.01, Fe2 2.93, Co1 1.96, Co2 2.01 μB. The magnetic atoms are taken to be those of Fe1, Fe2, Co1 and Co2.", "The easiest direction is [0.43 0 1]. Spins along b cost 0.0082 meV per magnetic atom more, and along [4 0 −1], the hardest, 0.0252. The barrier between the first two is K = 0.116 MJ/m³, to within about 0.019 from the k-points and how they are summed.", "In meV per magnetic atom, the energy along b less that along [0.43 0 1] is made of +0.0074 from spin–orbit coupling in second variation with smearing, +0.0011 from removing the smearing and −0.0003 from the dipolar fields between the atoms (without a sample's shape). Half the change in each element's spin–orbit energy is Fe +0.0096, Co −0.0021. That splits what two elements cause together equally between them, and would add up to the first part if second order were exact.", "Orbital moments are means over a site's atoms, projected on orthogonalised (Löwdin) atomic orbitals, in second variation, and positive where parallel to the atom's spin.", "The dipolar part is summed over the spin density of the run without spin–orbit coupling. It leaves out each atom's field on itself, taking an atom to be all the points that lie nearest to it.", "In its projected form, r²SCAN sees the spin density only along the direction that is being tested, so a tilt of the spins away from that direction has no exchange field. Symmetry lets the spins cant when they lie along some of these directions. The projected form leaves out the energy of that canting, which can exceed the whole anisotropy, and reverse its sign.", "The finest k-mesh has 3,200 points. The directions' energies are summed on it by tetrahedra, which have no smearing but converge more slowly with the k-mesh. The density, the spin and orbital moments and the elements' shares have a Gaussian smearing of 0.1 eV. The PAW data and the cutoff, of 561 eV, are the defaults of the DFT code.", "The remaining notes are on the crystal's structure and ground state.", "The crystal lies 55 meV per atom above another structure of this formula, a measured one (COD 9004229) in space group Pm-3m."]}, "run_times": {"this_property": ["r²SCAN single point (8 atoms, 400 k-points, spin-polarised): 24 s on 4 vCPUs (Intel Xeon).", "NumPy and SciPy, dipolar sum over the spin density: 2 s on 4 vCPUs (Intel Xeon).", "r²SCAN single point with force-theorem magnetic anisotropy, continued from the converged state (8 atoms, 400 k-points, 3,200-point k-mesh for the non-self-consistent bands, spin-polarised): 4.9 min on 4 vCPUs (Intel Xeon).", "Together these used 21 vCPU-minutes."]}}